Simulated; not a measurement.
{"formula": "Li4SnIrO6", "space_group": "C2", "property": "orbital make-up of the electronic states", "method": {"name": "r²SCAN, with Löwdin's projections of the states", "program": "our DFT code", "known_error": "In our tests on 61 crystals, our DFT code and VASP agreed within 0.05 eV on a centre and 1 point on a share nine times in ten, but another choice of orbitals often changes a share by 10 to 60% of itself, and typically moves a centre by 0.1 eV, or by 0.3 for an early metal's d and 0.7 for a metal's p."}, "notes": ["Our DFT code projects the states on free atoms' orbitals, made orthogonal by Löwdin's method, and our own script averages over energy, so counts and shares are approximate.", "A shell's centre is the mean energy of the middle 80% of its filled states, over all its element's atoms, and its marks are the means around their 10% and 90% points. Its count includes its share of the bonds, so a formally empty shell has one too.", "What a shell has below the lowest energy that is counted, as in the 2s bands of N, O and F, is left out, so its count can be short.", "Energies are from the valence-band top, and states are counted down to −12 eV, or −17 for Sn 5s. A shell may have gaps between its marks, so its centre is a mean and needn't be a level. Weight in a distant band can pull a mark far out, and the centre too.", "The shares of the highest filled and the lowest empty state are means over any states that are degenerate with them. Those within 0.3 eV can differ, since a flatter band nearby can outweigh that state.", "The rest of the states lies in shells that aren't named, such as most elements' outer s, or in no orbital, as between the atoms. Most metals' empty p shells aren't projected on, so their neighbours' counts and shares take in part of that weight.", "These states are calculated without spin–orbit coupling, which would split Ir 5d and Sn 5p, and could mix or swap the make-up of the band edges.", "The remaining notes are on the crystal's structure and ground state.", "The ground state's two gaps alone don't show whether spin–orbit coupling has inverted the bands.", "The magnetic orders were compared without spin–orbit coupling, which is strong on Ir, and can change which is lowest.", "r²SCAN can choose the wrong magnetic order, or give one to a crystal that really has none."], "caution": "The crystal's structure or ground state is in some doubt; see the notes after the results.", "structure": {"cell": {"a": 5.264, "b": 9.075, "c": 5.132, "beta": 109.54}, "sites": [["Li", "2a", 0, 0, 0], ["Li", "2a", 0, 0.3168, 0], ["Li", "2a", 0, 0.622, 0], ["Li", "2b", 0, 0.1452, 0.5], ["Sn", "2b", 0, 0.8159, 0.5], ["Ir", "2b", 0, 0.4799, 0.5], ["O", "4c", 0.2282, 0.6452, 0.7335], ["O", "4c", 0.2484, 0.4751, 0.2622], ["O", "4c", 0.2425, 0.328, 0.7313]], "relaxed_in": "r²SCAN", "starting_structure": "a calculated one from the Open Quantum Materials Database"}, "values": {"filled_shells": {"Sn 5s": {"electrons_per_atom": 0.7, "centre_eV": -7.48, "lower_mark_eV": -8.2, "upper_mark_eV": -2.6}, "Sn 5p": {"electrons_per_atom": 0.9, "centre_eV": -5.61, "lower_mark_eV": -6.7, "upper_mark_eV": -3.2}, "Ir 5d": {"electrons_per_atom": 6.7, "centre_eV": -3.39, "lower_mark_eV": -6.7, "upper_mark_eV": -0.3}, "O 2p": {"electrons_per_atom": 5.1, "centre_eV": -3.94, "lower_mark_eV": -6.5, "upper_mark_eV": -2.0}}, "shares_within_0.3_eV_of_the_valence_band_top_percent": {"Ir 5d": 60, "O 2p": 37, "Sn 5p": 1, "the rest": 2}, "shares_within_0.3_eV_of_the_conduction_band_bottom_percent": {"Ir 5d": 64, "O 2p": 33, "Sn 5s": 1, "Sn 5p": 1, "the rest": 2}, "shares_of_the_highest_filled_state_percent": {"Ir 5d": 56, "O 2p": 43, "the rest": 1}, "shares_of_the_lowest_empty_state_percent": {"Ir 5d": 65, "O 2p": 31, "Sn 5s": 1, "Sn 5p": 1, "the rest": 3}}, "ground_state": {"method": "r²SCAN", "program": "our DFT code", "energy_above_hull_meV_per_atom": 22, "magnetic_order": "antiferromagnetic"}, "notes_on_the_results": {"notes": ["The remaining notes are on the crystal's structure and ground state.", "Without a U, the gap in r²SCAN of a compound with moments on an open d shell can be several times too narrow."]}, "run_times": {"this_property": ["Our DFT code, r²SCAN single point with density of states (24 atoms, 147 k-points, 1,014-point k-mesh for the density of states, spin-polarised): 2.1 min on 16 vCPUs (Intel Xeon)."]}}